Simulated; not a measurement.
{"formula": "Ho7PtI12", "space_group": "R-3", "property": "lattice thermal conductivity", "of": {"temperature_K": 300}, "method": {"name": "harmonic phonons by finite displacements in r²SCAN+rVV10", "program": "Our DFT code for the forces and phonopy 4.13 for the interpolation, with our own scripts for the force constants and sums", "known_error": "In our tests of r²SCAN, 11 of 136 crystals with a measured structure had an imaginary mode, and in 7 crystals whose lowest mode was at 20i to 73i cm⁻¹, VASP's lay within 9 cm⁻¹ of it."}, "notes": ["Its magnetic state has less symmetry than its space group, as has any distortion that comes with it, which can split modes, and where it makes two kinds of one named point, the softer is listed.", "Our tests of these vibrations against measurement had no crystal with a partly filled 4f shell in the core.", "The values leave out spin–orbit coupling.", "The remaining notes are on the crystal's structure and ground state.", "Ho is calculated as trivalent, with its 4f electrons held in the core, so their moment and levels are left out. Its PAW file is pslibrary's, regenerated with an added f projector that was set by agreement with VASP.", "The ground state's values with spin–orbit coupling are our DFT code's without it, plus the changes that VASP finds in r²SCAN, since our DFT code can't add it with our PAW files that hold 4f electrons in the core.", "r²SCAN+rVV10 can choose the wrong magnetic order, or give one to a crystal that really has none."], "caution": "Some of these results are doubtful; see the notes after them.", "values": {"conductivity_W_per_m_K": null}, "structure": {"cell": {"a": 15.391, "c": 10.447}, "sites": [["Ho", "3a", 0, 0, 0], ["Ho", "18f", 0.0446, 0.1593, 0.3516], ["Pt", "3b", 0, 0, 0.5], ["I", "18f", 0.0184, 0.5865, 0.161], ["I", "18f", 0.0524, 0.1858, 0.8417]], "relaxed_in": "r²SCAN+rVV10", "starting_structure": "a calculated one from the Materials Project"}, "ground_state": {"method": "r²SCAN+rVV10", "program": "our DFT code", "energy_above_hull_meV_per_atom": 7, "magnetic_order_without_4f_moments": "antiferromagnetic"}, "notes_on_the_results": {"notes": ["No conductivity was calculated, since the Boltzmann equation needs every phonon to be real.", "With so small a gap the electrons are smeared by 0.15 eV, as a metal's are, which can put some of them across it.", "There are imaginary modes at 5 of the 8 wavevectors that were calculated. The lowest calculated mode is 37i cm⁻¹ at Γ. It has 63% of its kinetic energy on Ho and 36% on I. Ho moves furthest. So the crystal would distort at 0 K, unless zero-point motion prevents it. Heat can make such a structure stable, which harmonic phonons can't show.", "The remaining notes are on the crystal's structure and ground state.", "The spins lie 9.5 Å or more apart and hardly couple, so they would be paramagnetic at all but the lowest temperatures.", "The ground state's band edges weren't searched for again with spin–orbit coupling, so its gap with that may be too wide.", "In r²SCAN+rVV10, a gap as narrow as this crystal's is often half the real one, or less."]}, "run_times": {"this_property": ["Our DFT code, r²SCAN+rVV10 single point, 188 runs (spin-polarised): from 1.7 min to 17 min (both of those: 40 atoms, 32 k-points) on 16 vCPUs, summing to 21 h.", "Our DFT code, r²SCAN+rVV10 single point, 103 runs (80 atoms, 16 k-points, spin-polarised): 2.0 to 9.1 min each on 32 vCPUs, summing to 6.7 h.", "phonopy, phonon spectrum and thermal properties from given force constants (20 atoms): 2 s on 4 vCPUs (AMD EPYC).", "phonopy, phonon density of states from given force constants (20 atoms): 2 s on 4 vCPUs (AMD EPYC).", "Together these used 545 vCPU-hours."]}}